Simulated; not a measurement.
{"formula": "SrRh3P3", "space_group": "C2/m", "property": "Bader charges", "method": {"name": "r²SCAN, with Bader's analysis of the density", "program": "our DFT code", "known_error": "In our tests on over 100 crystals, our DFT code's and VASP's mean charges of an element differed by 0.01 e in the median, and by about 0.3 e at most, in perchlorates, where our DFT code's match a calculation with all the electrons."}, "notes": ["Sites are numbered by element in the order of the structure's list, and are given only where an element's atoms differ by 0.05 e or more.", "A Bader charge is not an oxidation state: in a salt it's usually smaller, and in an alloy it also counts how the atoms share the space.", "Our own script averages the atoms' charges, and gives any maximum of the density on a bond between two like atoms of a non-metal or metalloid to those atoms.", "Electrons between the atoms, as in an electride, count as an atom's unless the density has a maximum there."], "structure": {"cell": {"a": 12.86, "b": 3.913, "c": 11.249, "beta": 114.39}, "sites": [["Sr", "4i", 0.1343, 0, 0.2002], ["Rh", "4i", 0.1875, 0, 0.9143], ["Rh", "4i", 0.1939, 0, 0.5379], ["Rh", "4i", 0.4395, 0, 0.2584], ["P", "4i", 0.1243, 0, 0.6888], ["P", "4i", 0.385, 0, 0.576], ["P", "4i", 0.3848, 0, 0.0337]], "relaxed_in": "r²SCAN", "starting_structure": "a calculated one from the Alexandria database"}, "values": {"mean_charges_e": {"Sr": 1.46, "Rh": -0.26, "P": -0.23}, "charges_of_unlike_sites_e": {"Rh1": -0.21, "Rh2": -0.27, "Rh3": -0.29, "P1": -0.07, "P2": -0.18, "P3": -0.44}, "mean_basin_volumes_Å3": {"Sr": 18.9, "Rh": 18.0, "P": 18.7}}, "ground_state": {"method": "r²SCAN", "program": "our DFT code", "energy_above_hull_meV_per_atom": 72, "magnetic_order": "none"}, "run_times": {"this_property": ["Our DFT code, r²SCAN single point with Bader charges (14 atoms, 392 k-points): 43 s on 16 vCPUs (Intel Xeon)."]}}